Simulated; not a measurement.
{"formula": "Ta4Ru5Zn", "space_group": "P4/mmm", "property": "optical response and colour of a metal", "method": {"name": "r²SCAN", "program": "dft", "known_error": "In our tests on 21 metals, its reflectance near 633 nm missed the measured one by 4 percentage points in the median, but by 19 to 28 in copper, TiN and AuAl₂, and in an earlier test by 38 in VN."}, "notes": ["The spectrum is that of independent particles, without local fields or spin–orbit coupling. The free electrons' damping isn't calculated, but taken as 0.1 eV. The transitions between bands are smeared by 0.1 eV, and their lifetimes, which would smooth peaks and dips, are left out.", "A reflectance is a flat surface's at normal incidence, and the colour is that of its mirror reflection in daylight. They and ε are means over polarisations. The film is free-standing and has that mean ε, and the sunlight is AM1.5G. The sphere is far smaller than the wavelength, and a value for a range is a mean over photon energy.", "These are the figures of the magnetic order that is given, and can change much with that order. The plasma energy and colour can be far off if the moments are false.", "The lowest plasmon is taken as the first energy at which ε₁ rises through zero with an ε₂ under 2, or under 5 if that zero is sharp. The strongest peak of energy loss can lie far higher. Over 8 eV ε₁ often grazes zero, so the plasmon can be many eV wide, and another zero could have counted. Its energy hasn't been tested against measurement.", "The remaining notes are on the crystal's structure and ground state.", "The magnetic orders were compared without spin–orbit coupling, which is strong on Ru, and can change which is lowest."], "caution": "The crystal's structure or ground state is in some doubt; see the notes after the results.", "structure": {"cell": {"a": 3.16, "c": 15.322}, "sites": [["Ta", "2g", 0, 0, 0.1023], ["Ta", "2g", 0, 0, 0.3114], ["Ru", "1c", 0.5, 0.5, 0], ["Ru", "2h", 0.5, 0.5, 0.204], ["Ru", "2h", 0.5, 0.5, 0.402], ["Zn", "1b", 0, 0, 0.5]], "relaxed_in": "r²SCAN", "starting_structure": "a calculated one from the Open Quantum Materials Database"}, "values": {"unscreened_plasma_energy_of_free_electrons_eV": 3.82, "least_unscreened_plasma_energy_over_polarisations_eV": 1.03, "polarisation_of_plasmon_and_onset": "across c", "lowest_plasmon_eV": 16.28, "interband_onset_eV": null, "reflectance_percent": {"450 nm": 54, "550 nm": 53, "633 nm": 51, "650 nm": 51}, "permittivity_at_633_nm": {"ε1": 16, "ε2": 23}, "interband_ε2": {"0.5 eV": 52, "0.75 eV": 44, "1 eV": 28, "1.25 eV": 24, "1.5 eV": 19, "2 eV": 23, "3 eV": 28, "5 eV": 14}, "colour_CIELAB": {"L*": 78, "a*": 0, "b*": -1, "C*": 1}, "sunlight_absorbed_by_an_opaque_piece_percent": 45, "daylight_through_a_10_nm_film_percent": 17, "width_of_hyperbolic_range_eV": 0.25, "absorption_of_a_small_sphere_in_water_um2_per_um3": {"400 to 700 nm": 7.5, "700 to 1350 nm": 5.0}, "mean_interband_ε2_from_800_to_2500_nm": 32}, "ground_state": {"method": "r²SCAN", "program": "dft", "energy_above_hull_meV_per_atom": 46, "magnetic_order": "ferromagnetic", "kind_of_order_is_decided_in_this_method": false}, "notes_on_the_results": {"notes": ["The free electrons' plasma energy is 3.82 eV (4.6 across c and 1.0 along c). The plasmon is given for light polarised across c, where the crystal conducts best. That polarisation's ε₁ first rises through zero at 1.14 eV, but with an ε₂ of 17 that is too damped to count as a plasmon. The lowest zero that is sharp, or has little loss, is the plasmon at 16.28 eV.", "Up to 8 eV, the mean ε₂ of the transitions between bands has a local peak of 28 at 3.0 eV. For light polarised across c, the ε₂ of the transitions between bands is already over 1 at 0.3 eV, the lowest energy that is looked at, so no onset is given. A clear window, in which it stays under 1 just above the plasmon, is looked for only where the plasmon lies under 5 eV.", "The absorption of a small sphere of it in water has no strong, clear peak between 0.5 and 5 eV, but rises to 39 μm² per μm³ by 5 eV. The sphere's plasmon needs ε₁ near −3.5 and a small ε₂.", "From 0.3 eV, the lowest energy that is looked at, to 0.55 eV the crystal is hyperbolic: ε₁ is negative for one polarisation and positive for another, and in both larger in size than ε₂. The loss matters least at 0.44 eV, where ε is −106 + 87i across c and 61 + 53i along c. Its upper end is set by the positive ε₁, and just beyond it ε is 60 + 61i along c.", "The remaining notes are on the crystal's structure and ground state.", "The magnetic order is undecided, since the lowest states are too close to rank with confidence. DFT often gives a metal weak moments that the real one lacks, so this one's may not be real."]}, "run_times": {"this_property": ["r²SCAN single point with independent-particle optics (10 atoms, 576 k-points, 288-point k-mesh for the optics, 167 bands, k·p interpolation between the k-points, spin-polarised): 4.8 min on 4 vCPUs (AMD EPYC)."]}}